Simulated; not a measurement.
{"formula": "Ta5Mn", "space_group": "C2/m", "property": "orbital make-up of the electronic states", "method": {"name": "r²SCAN, with Löwdin's projections of the states", "program": "our DFT code", "known_error": "In our tests on 61 crystals, our DFT code and VASP agreed within 0.05 eV on a centre and 1 point on a share nine times in ten, but another choice of orbitals often changes a share by 10 to 60% of itself, and typically moves a centre by 0.1 eV, or by 0.3 for an early metal's d and 0.7 for a metal's p."}, "notes": ["Our DFT code projects the states on free atoms' orbitals, made orthogonal by Löwdin's method, and our own script averages over energy, so counts and shares are approximate.", "A shell's centre is the mean energy of the middle 80% of its filled states, over all its element's atoms, and its marks are the means around their 10% and 90% points. Its count includes its share of the bonds, so a formally empty shell has one too.", "Energies are from the Fermi level, and states are counted down to −12 eV, or −17 for Ta 5d. A shell may have gaps between its marks, so its centre is a mean and needn't be a level. Weight in a distant band can pull a mark far out, and the centre too.", "Densities of states are of both spins, and are converged to about 5%, except beside narrow peaks and in dips. Those at the Fermi level are averaged over about 0.1 eV, so beside a steep edge they take in its tail.", "The rest of the states lies in shells that aren't named, such as most elements' outer s, or in no orbital, as between the atoms. Most metals' empty p shells aren't projected on, so their neighbours' counts and shares take in part of that weight.", "These states are calculated without spin–orbit coupling, which would split Ta 5d."], "caution": "The crystal's structure or ground state is in some doubt; see the notes after the results.", "structure": {"cell": {"a": 10.3, "b": 3.18, "c": 6.495, "beta": 108.78}, "sites": [["Ta", "2a", 0, 0, 0], ["Ta", "4i", 0.3382, 0, 0.1818], ["Ta", "4i", 0.3434, 0, 0.6588], ["Mn", "2c", 0, 0, 0.5]], "relaxed_in": "r²SCAN", "starting_structure": "a calculated one from the Alexandria database"}, "values": {"filled_shells": {"Ta 5d": {"electrons_per_atom": 4.0, "centre_eV": -1.98, "lower_mark_eV": -4.0, "upper_mark_eV": -0.4}, "Mn 3d": {"electrons_per_atom": 5.9, "centre_eV": -1.54, "lower_mark_eV": -3.2, "upper_mark_eV": -0.5}}, "states_at_the_fermi_level_per_eV_per_atom": 0.91, "mean_states_per_eV_per_atom_in_ranges_from_the_fermi_level": {"−1.5 to 0 eV": 1.36, "−0.3 to 0 eV": 1.09, "0 to 0.3 eV": 0.77, "0 to 1.5 eV": 0.64}, "shares_at_the_fermi_level_percent": {"Ta 5d": 73, "Mn 3d": 12, "the rest": 15}, "states_at_the_fermi_level_per_eV_per_atom_of_its_element": {"Ta 5d": 0.8, "Mn 3d": 0.66}}, "ground_state": {"method": "r²SCAN", "program": "our DFT code", "energy_above_hull_meV_per_atom": 69, "magnetic_order": "none"}, "notes_on_the_results": {"notes": ["Within 1.5 eV of the Fermi level the density of states, per eV and atom and averaged over about 0.1 eV, is highest (1.73) at the lower end of that range. Within 1.5 eV of the Fermi level it is lowest (0.34) at +0.85 eV.", "The remaining notes are on the crystal's structure and ground state.", "Another structure of this formula, one from Alexandria in space group P4/mmm, lies 16 meV per atom below the crystal."]}, "run_times": {"this_property": ["Our DFT code, r²SCAN single point with density of states (6 atoms, 864 k-points, 5,324-point k-mesh for the density of states): 53 s on 16 vCPUs (Intel Xeon)."]}}